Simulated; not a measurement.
{"formula": "Ba3Ag3Zn8", "space_group": "Immm", "property": "orbital make-up of the electronic states", "method": {"name": "r²SCAN, with Löwdin's projections of the states", "program": "our DFT code", "known_error": "In our tests on 61 crystals, our DFT code and VASP agreed within 0.05 eV on a centre and 1 point on a share nine times in ten, but another choice of orbitals often changes a share by 10 to 60% of itself, and typically moves a centre by 0.1 eV, or by 0.3 for an early metal's d and 0.7 for a metal's p."}, "notes": ["Our DFT code projects the states on free atoms' orbitals, made orthogonal by Löwdin's method, and our own script averages over energy, so counts and shares are approximate.", "A shell's centre is the mean energy of the middle 80% of its filled states, over all its element's atoms, and its marks are the means around their 10% and 90% points. Its count includes its share of the bonds, so a formally empty shell has one too.", "In our tests against measurement (in arXiv:1505.05245 and arXiv:2007.11150), r²SCAN put the d states of Zn and Cd 1.6 to 3.2 eV too high.", "Energies are from the Fermi level, and states are counted down to −12 eV, or −17 for Ba 5p and Zn 3d. A shell may have gaps between its marks, so its centre is a mean and needn't be a level. Weight in a distant band can pull a mark far out, and the centre too.", "Densities of states are of both spins, and are converged to about 5%, except beside narrow peaks and in dips. Those at the Fermi level are averaged over about 0.1 eV, so beside a steep edge they take in its tail.", "The empty d shell of Ba is projected on for the shares, and not for the counts.", "The d shell of Ba is wide enough to take in part of the neighbours' states, so its weight at the Fermi level can be too high.", "These states are calculated without spin–orbit coupling, which would split Ba 5p."], "caution": "Some of these results are doubtful; see the notes after them.", "values": {"filled_shells": {"Ba 5p": {"electrons_per_atom": 6.0, "centre_eV": -14.18, "lower_mark_eV": -14.6, "upper_mark_eV": -13.9}, "Ag 4d": {"electrons_per_atom": 9.9, "centre_eV": -5.12, "lower_mark_eV": -6.1, "upper_mark_eV": -4.6}, "Zn 3d": {"electrons_per_atom": 10.0, "centre_eV": -7.42, "lower_mark_eV": -7.9, "upper_mark_eV": -7.0}}, "states_at_the_fermi_level_per_eV_per_atom": 0.53, "mean_states_per_eV_per_atom_in_ranges_from_the_fermi_level": {"−1.5 to 0 eV": 0.39, "−0.3 to 0 eV": 0.55, "0 to 0.3 eV": 0.5, "0 to 1.5 eV": 0.5}, "shares_at_the_fermi_level_percent": {"Ba 5d": 41, "Ag 4d": 2, "Zn 3d": 1, "the rest": 57}, "states_at_the_fermi_level_per_eV_per_atom_of_its_element": {"Ba 5d": 1.01, "Ag 4d": 0.04, "Zn 3d": 0.007}}, "structure": {"cell": {"a": 4.51, "b": 11.455, "c": 12.804}, "sites": [["Ba", "2a", 0, 0, 0], ["Ba", "4i", 0, 0, 0.3111], ["Ag", "2d", 0.5, 0, 0.5], ["Ag", "4h", 0, 0.2606, 0.5], ["Zn", "8l", 0, 0.2844, 0.1031], ["Zn", "8l", 0, 0.299, 0.3001]], "relaxed_in": "r²SCAN", "starting_structure": "a calculated one from the Alexandria database"}, "ground_state": {"method": "r²SCAN", "program": "our DFT code", "energy_above_hull_meV_per_atom": 92, "magnetic_order": "none"}, "notes_on_the_results": {"notes": ["Within 1.5 eV of the Fermi level the density of states, per eV and atom and averaged over about 0.1 eV, is highest (0.63) at +1.20 eV. Within 1.5 eV of the Fermi level it is lowest (0.24) at −1.40 eV.", "The rest of the states lies in shells that aren't named, such as most elements' outer s, or in no orbital, as between the atoms. At the Fermi level it is so large that the named shells are a poor description. Most metals' empty p shells aren't projected on, so their neighbours' counts and shares take in part of that weight.", "The remaining notes are on the crystal's structure and ground state.", "The crystal's relaxation moved far from the starting structure."]}, "run_times": {"this_property": ["Our DFT code, r²SCAN single point with density of states, 2 runs (14 atoms, 9×9×9 k-mesh, 16×16×16 k-mesh for the density of states): 3.1 to 4.1 min each on 16 vCPUs (Intel Xeon).", "Of these, the runs added for the analysis of the shells (methods run: r²SCAN) used 49 vCPU-minutes.", "Of these, the runs added for the analysis of the Fermi level (methods run: r²SCAN) used 66 vCPU-minutes.", "A calculation may also rest on runs that weren't added for it."]}}